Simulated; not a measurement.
{"formula": "AuNb2Se4", "space_group": "P3m1", "property": "one free layer's structure and bands, and the energy to peel it off the crystal", "method": {"name": "r²SCAN+rVV10", "program": "dft", "known_error": "In our tests its exfoliation energies lay within the wide scatter of measurements for three crystals and 35% under the one measurement for a fourth, and of gapless layers only graphene has been compared, whose work function it put 0.3 eV too low."}, "notes": ["The layer is polar, so its work functions are for its lower face and then its upper one, by the heights in its structure.", "The layer's values leave out spin–orbit coupling.", "The shortest contact between the crystal's layers is Se–Se.", "The layer was relaxed with about 14 Å of vacuum between its images, keeping its symmetry, and wasn't tested for distortions or unstable vibrations. Its cell is converged to about 0.3% by its stress, with any steps made between relaxations in fixed cells.", "The space group and the ground state are the bulk crystal's, as are the sizes of the errors in the later notes, though their warnings about the method hold for the layer too."], "caution": "Some of these results are doubtful; see the notes after them.", "values": {"exfoliation_energy_meV_per_Å2": 26.1, "exfoliation_energy_meV_per_atom": 40, "exfoliation_energy_from_a_better_stacking_meV_per_Å2": 28.1, "layer_band_gap_eV": 0.0, "layer_states_at_fermi_level_per_eV_per_atom": 0.44, "layer_work_function_eV": [5.51, 5.58], "layer_step_in_vacuum_level_eV": 0.07, "layer_magnetic_order": "none", "layer_thickness_between_outermost_nuclei_Å": 10.83, "layer_strain_when_freed_percent": 0.2, "layer_spacing_in_the_crystal_Å": 13.98, "shortest_contact_between_layers_Å": 3.72}, "structure": {"free_layer": {"layer_group_in_its_standard_setting": "p3m1", "cell": {"a": 3.51, "b": 3.51, "gamma": 120.0}, "columns": ["element", "x", "y", "height_Å"], "atoms": [["Au", 0.3333, 0.6667, 0.254], ["Nb", 0.0, 0.0, -3.801], ["Nb", 0.3333, 0.6667, 3.795], ["Se", 0.3333, 0.6667, -5.416], ["Se", 0.3333, 0.6667, -2.173], ["Se", 0.0, 0.0, 2.144], ["Se", 0.0, 0.0, 5.416]], "relaxed_in": "r²SCAN+rVV10"}, "bulk_crystal": {"cell": {"a": 3.502, "c": 13.983}, "sites": [["Au", "1a", 0, 0, 0], ["Nb", "1a", 0, 0, 0.2546], ["Nb", "1b", "1/3", "2/3", 0.71], ["Se", "1a", 0, 0, 0.5939], ["Se", "1a", 0, 0, 0.8263], ["Se", "1b", "1/3", "2/3", 0.1363], ["Se", "1b", "1/3", "2/3", 0.3709]], "relaxed_in": "r²SCAN+rVV10", "starting_structure": "a guess, made by putting other elements into a structure that a learned potential had relaxed, and scaling its cell"}}, "ground_state": {"method": "r²SCAN+rVV10", "program": "dft", "energy_above_hull_meV_per_atom": 116, "magnetic_order": "none", "kind_of_order_is_decided_in_this_method": false}, "notes_on_the_results": {"notes": ["By an estimate from runs of rigid layers, the crystal would gain 2.0 meV/Å² by sliding its layers to another stacking.", "The remaining notes are on the crystal's structure and ground state.", "The magnetic order is undecided, since the lowest states are too close to rank with confidence."]}, "run_times": {"this_property": ["r²SCAN+rVV10 single point, 7 runs (7 atoms): from 10 s to 32 s (both of those: 1,280 k-points) on 16 vCPUs, summing to 2.1 min.", "r²SCAN+rVV10 single point, 2 runs (7 atoms, 256 k-points, cell with vacuum): 14 to 16 s each on 4 vCPUs (AMD EPYC).", "r²SCAN+rVV10 relaxation in a fixed cell, 3 runs (7 atoms, 256 k-points, cell with vacuum): from 10 s (4 steps) to 12 s (5 steps) on 16 vCPUs (AMD EPYC), summing to 32 s.", "r²SCAN+rVV10 single point with band energies (7 atoms, 256 k-points, bands at 107 k-points, cell with vacuum): 16 s on 16 vCPUs (AMD EPYC).", "Together these used 49 vCPU-minutes."]}}